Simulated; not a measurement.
{"formula": "CuGaS2", "space_group": "I-42d", "property": "relaxed structure and formation energy", "method": {"name": "r²SCAN", "program": "dft", "known_error": "On compounds other than oxides and halides in our tests, it missed measured formation enthalpies by 0.06 eV per atom and volumes by 1.6% on average. Its competing phases and elements may have used one too. Put on one zero, their energies agreed within 0.13 meV per atom in nine of ten, but about one magnetic run in fifty ended in another state."}, "notes": ["A learned potential took the relaxation's first steps, and DFT finished it. No distortion of lower symmetry was looked for, except any that an order of spins or orbitals brings, so the crystal may be unstable against one.", "The hull is built from a list of measured and predicted phases of these elements, in the same method. Most of those were relaxed by a learned potential and then loosely by DFT, which in a few left the potential's cell as it was.", "In our tests the cohesive energies of 22 transition metals missed by 0.4 eV per atom on average, and a compound carries its elements' errors in proportion.", "The formation energy is relative to fcc Cu, α-Ga and orthorhombic S₈.", "r²SCAN puts Cu's and Ag's filled d levels too high, so such a compound's gap is typically 0.6 to 1.1 eV too narrow, and can close."], "structure": {"cell": {"a": 5.319, "c": 10.511}, "sites": [["Cu", "4a", 0, 0, 0], ["Ga", "4b", 0, 0, 0.5], ["S", "8d", 0.25, 0.25, 0.125]], "relaxed_in": "r²SCAN", "before_relaxation": {"source": "a measured one from the Crystallography Open Database", "space_group": "I-42d", "cell": {"a": 5.347, "c": 10.474}, "sites": [["Cu", "4a", 0, 0, 0], ["Ga", "4b", 0, 0, 0.5], ["S", "8d", 0.2538, 0.25, 0.125]]}}, "values": {"formation_energy_eV_per_atom": -0.712, "energy_above_hull_meV_per_atom": 0, "cohesive_energy_eV_per_atom": 3.87, "band_gap_eV": 1.25, "gap_is_direct": true, "least_direct_gap_eV": 1.25, "density_g_per_cm3": 4.41, "volume_Å3_per_atom": 18.58, "magnetic_order": "none", "dimensions_of_bonding": 3, "is_polar": false, "nearest_neighbours_Å": {"Cu–S": 2.29, "Ga–S": 2.29}, "neighbours": {"Cu": "4 S at 2.29 Å [CuS₄ tetrahedron]", "Ga": "4 S at 2.29 Å [GaS₄ tetrahedron]", "S": "2 Cu at 2.29 Å and 2 Ga at 2.29 Å"}, "shortest_distances_of_other_pairs_Å": {"Cu–Cu": 3.74, "Cu–Ga": 3.74, "Ga–Ga": 3.74}, "lowest_mixture_of_other_formulas": [{"formula": "CuGa5S8", "space_group": "C2", "share_of_atoms": 0.5, "formation_energy_eV_per_atom": -0.787, "structure_is_by_analogy": true}, {"formula": "Cu2GaS3", "space_group": "Cc", "share_of_atoms": 0.429, "formation_energy_eV_per_atom": -0.585, "structure_is_from": "Alexandria"}, {"formula": "Cu", "share_of_atoms": 0.071}], "energy_above_that_mixture_meV_per_atom": -68}, "measured": ["Measured at an unlisted temperature: a = 5.347 Å and c = 10.474 Å (Abrahams and Bernstein, The Journal of Chemical Physics, 1973; COD 9009886). The relaxed volume is 0.7% smaller. In the measured cell, the relaxed fractional coordinates put every atom within 0.02 Å of its measured place.", "The measured band gap is 2.53 eV, with an exciton binding energy of 29 meV added, extrapolated to 0 K, by photoluminescence, on a single crystal, taken here to be of the form with space group I-42d (Levcenco et al., Physica B Condensed Matter, 2010).", "The measured binding energy of the exciton is 0.029 eV, given as a minimum (quoted by Levcenco et al., Physica B Condensed Matter, 2010).", "The measured bulk modulus is 96 GPa (quoted by Romero et al., arXiv:1102.0819, 2011).", "The measured hardness is 4.31 GPa, by microhardness testing, on a polycrystal (Jahangirova et al., Azerbaijan Chemical Journal, 2019).", "The measured melting point is 1513 K, by differential thermal analysis (quoted by Olekseyuk et al., 2018).", "The measured highest zone-centre phonon that isn't an LO mode is 372 cm⁻¹, a mean of published values (quoted by Romero et al., arXiv:1102.0819, 2011).", "The measured static permittivity is 9.53, a mean over directions (quoted by Petousis et al., Scientific Data, 2017).", "A measured gap includes the effects of vibrations and of spin–orbit coupling, which usually narrow it, and an optical one is lower again by the exciton's binding. Where the gap is indirect, a value that isn't said to be direct or indirect may be the lowest direct gap.", "Measured: band gap 2.49 eV (chalcopyrite, direct).", "Measured: band gap 2.43 eV (chalcopyrite).", "Measured: band gap 2.43 eV (chalcopyrite, direct).", "Measured: band gap 2.5 eV (chalcopyrite, 298 K, direct).", "Measured: band gap 2.54 eV (chalcopyrite, single crystal, 10 K, A-exciton series limit, E parallel c, exciton reflectivity spectra).", "Measured: band gap 2.4 eV (chalcopyrite).", "Measured: density 4.2 g/cm³ (gallite).", "Measured: density 4.35 g/cm³ (gallite, calculated from X-ray cell).", "Measured: volume 18.72 Å³/atom (diffraction).", "Measured: volume 18.75 Å³/atom (diffraction)."], "notes_on_the_results": {"notes": ["Through its 4 S, Cu shares corners with 4 Cu (Cu–S–Cu 109°) and 8 Ga. Through its 4 S, Ga shares corners with 8 Cu and 4 Ga (Ga–S–Ga 109°).", "Learned potentials relaxed some other structures of this formula and put them higher, and DFT didn't calculate them. The nearest is in space group R3m, and is estimated to lie about 195 meV per atom higher.", "The relaxed crystal is itself among the listed phases, one from the Materials Project, and the Materials Project or the COD lists a sample in its space group.", "No moments survive from a start with parallel spins.", "The band gap is direct, at Γ."]}, "run_times": {"relaxation_and_ground_state": ["r²SCAN single point, 2 runs (8 atoms): 7 s (75 k-points, spin-polarised) and 12 s (245 k-points) on 4 vCPUs.", "r²SCAN relaxation (8 atoms, 75 k-points, 4 steps): 6 s on 4 vCPUs (AMD EPYC 9R45).", "r²SCAN single point with band energies, 2 runs (8 atoms, 75 k-points): 4 s (bands at 3 k-points) and 11 s (bands at 61 k-points) on 4 vCPUs (AMD EPYC).", "Together these used 2.7 vCPU-minutes."]}}